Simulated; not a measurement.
{"formula": "SrAl2Se2S2", "space_group": "Cccm", "property": "phonon spectrum", "method": {"name": "harmonic phonons by finite displacements in r²SCAN+rVV10", "program": "The DFT code for the forces and phonopy 4.13 for the interpolation, with our own scripts for the force constants and sums", "known_error": "In our tests of r²SCAN on insulators without moments, the highest optical frequency at Γ, without any longitudinal shift, was typically 1.3% from the measured one (91 crystals) and the entropy at 298 K 1.2% (62), with nine in ten within about 6 and 4%, but one soft polar mode was 30% too low."}, "notes": ["The force constants are from frozen waves at 6 distinct wavevectors, on a superlattice that is at least 12 Å across.", "The LO–TO splitting is from Born charges and ε∞ found by perturbation theory with r²SCAN.", "The sums over the modes are given whether or not the crystal survives to each temperature, and leave out anharmonicity and thermal expansion.", "An instability between the calculated wavevectors could be missed, as could a weak one to a uniform strain.", "The Debye temperature is that of a Debye spectrum with the same mean frequency, and can lie far from the usual one, which rests on the sound waves.", "The dispersion's lines are in the reciprocal axes of the conventional cell, and run from Γ up to the wave that doubles the primitive cell. A point with * is interpolated, which is least sure for the lowest branches, and can make a real mode imaginary. At ζ = 0 the longitudinal modes have their shift for that direction.", "Wavevectors q are in the reciprocal axes of the conventional cell. After ≡ comes the shortest equivalent one.", "The remaining notes are on the crystal's structure and ground state.", "The gap in r²SCAN+rVV10 is typically 20 to 30% too narrow, by our tests."], "values": {"has_imaginary_modes": false, "highest_frequency_cm-1": 498, "optical_frequencies_at_gamma_cm-1": [52, 59, 62, 78, 88, 91, 91, 104, 118, 122, 129, 132, 143, 157, 159, 160, 166, 171, 176, 185, 192, 193, 198, 237, 242, 301, 304, 321, 327, 367, 369, 370, 377, 377, 411, 453, 454, 482, 488], "frequencies_at_zone_boundary_cm-1": {"q = (0, 0, 1/2)": [33, 33, 41, 41, 61, 61, 64, 64, 99, 99, 118, 118, 120, 120, 141, 141, 158, 158, 162, 162, 173, 173, 196, 196, 197, 197, 240, 240, 303, 303, 324, 324, 368, 368, 377, 377, 411, 411, 454, 454, 485, 485], "q = (1/2, 1/2, 0)": [45, 63, 65, 67, 85, 86, 89, 98, 98, 108, 111, 113, 115, 127, 132, 139, 140, 143, 158, 158, 162, 165, 183, 183, 194, 198, 250, 255, 311, 311, 315, 318, 364, 371, 382, 382, 418, 438, 459, 466, 474, 498], "q = (1/2, 1/2, 1/2)": [47, 63, 70, 73, 77, 80, 90, 96, 105, 106, 109, 114, 122, 124, 129, 139, 142, 148, 156, 158, 161, 165, 182, 183, 193, 200, 250, 256, 312, 312, 315, 318, 364, 371, 383, 383, 417, 438, 458, 467, 473, 495], "q = (1, 0, 0) ≡ (0, 1, 0)": [57, 59, 74, 77, 79, 80, 80, 84, 84, 91, 98, 115, 123, 131, 136, 139, 150, 151, 154, 156, 169, 173, 179, 189, 195, 200, 248, 253, 302, 304, 318, 324, 363, 364, 372, 386, 386, 408, 487, 488, 489, 493], "q = (1, 0, 1/2) ≡ (0, 1, 1/2)": [70, 70, 72, 72, 73, 73, 81, 81, 88, 88, 109, 109, 129, 129, 131, 131, 151, 151, 153, 153, 172, 172, 185, 185, 198, 198, 250, 250, 303, 303, 320, 320, 363, 363, 386, 386, 394, 394, 488, 488, 491, 491]}, "dispersion_cm-1": {"(ζ, 0, 0)": {"ζ = 0": [0, 0, 0, 52, 60, 62, 78, 88, 91, 97, 104, 118, 122, 129, 132, 143, 157, 159, 161, 166, 171, 176, 185, 192, 193, 198, 238, 242, 301, 304, 321, 327, 367, 369, 370, 377, 411, 426, 453, 482, 486, 488], "ζ = 1/2*": [60, 65, 66, 67, 69, 79, 96, 98, 100, 100, 108, 118, 122, 122, 134, 138, 139, 144, 158, 161, 162, 164, 180, 182, 196, 197, 252, 253, 309, 313, 316, 319, 367, 368, 382, 383, 427, 427, 460, 462, 483, 494], "ζ = 1": [57, 59, 74, 77, 79, 80, 80, 84, 84, 91, 98, 115, 123, 131, 136, 139, 150, 151, 154, 156, 169, 173, 179, 189, 195, 200, 248, 253, 302, 304, 318, 324, 363, 364, 372, 386, 386, 408, 487, 488, 489, 493]}, "(0, ζ, 0)": {"ζ = 0": [0, 0, 0, 52, 59, 62, 79, 88, 91, 91, 104, 118, 122, 132, 141, 143, 157, 160, 166, 171, 172, 176, 185, 192, 193, 198, 237, 244, 301, 304, 321, 327, 367, 369, 370, 377, 381, 411, 454, 482, 487, 488], "ζ = 1/2*": [34, 41, 64, 64, 67, 70, 85, 86, 87, 92, 96, 114, 123, 128, 139, 140, 153, 163, 164, 165, 167, 168, 184, 191, 193, 199, 243, 248, 302, 304, 319, 325, 365, 366, 371, 382, 384, 409, 472, 486, 488, 491], "ζ = 1": [57, 59, 74, 77, 79, 80, 80, 84, 84, 91, 98, 115, 123, 131, 136, 139, 150, 151, 154, 156, 169, 173, 179, 189, 195, 200, 248, 253, 302, 304, 318, 324, 363, 364, 372, 386, 386, 408, 487, 488, 489, 493]}, "(0, 0, ζ)": {"ζ = 0": [0, 0, 0, 52, 59, 62, 78, 88, 91, 91, 118, 118, 122, 129, 132, 143, 157, 159, 160, 166, 171, 176, 185, 193, 198, 206, 237, 242, 301, 304, 321, 327, 367, 369, 377, 377, 411, 412, 453, 454, 482, 488], "ζ = 1/4*": [17, 21, 32, 49, 51, 64, 68, 83, 94, 95, 118, 119, 121, 123, 138, 143, 157, 159, 160, 165, 172, 175, 189, 194, 197, 204, 238, 241, 302, 303, 322, 326, 367, 368, 377, 377, 411, 411, 454, 454, 483, 487], "ζ = 1/2": [33, 33, 41, 41, 61, 61, 64, 64, 99, 99, 118, 118, 120, 120, 141, 141, 158, 158, 162, 162, 173, 173, 196, 196, 197, 197, 240, 240, 303, 303, 324, 324, 368, 368, 377, 377, 411, 411, 454, 454, 485, 485]}}, "density_of_states": {"bin_width_cm-1": 25, "percent_of_modes": [0, 2, 9, 11, 10, 9, 10, 10, 0, 3, 2, 0, 9, 0, 5, 5, 3, 1, 4, 6]}, "mean_frequency_cm-1": 219, "mean_frequency_by_element_cm-1": {"Sr": 100, "Al": 325, "Se": 146, "S": 244}, "debye_temperature_of_the_mean_frequency_K": 420, "widest_gap_cm-1": 45, "branch_groups": [{"branches": 26, "range_cm-1": [0, 206], "kinetic_energy_percent": {"Se": 39, "S": 26, "Sr": 23, "Al": 12}}, {"branches": 2, "range_cm-1": [237, 256], "kinetic_energy_percent": {"S": 45, "Se": 44, "Al": 11}}, {"branches": 4, "range_cm-1": [301, 327], "kinetic_energy_percent": {"Al": 51, "S": 36, "Se": 13}}, {"branches": 6, "range_cm-1": [363, 438], "kinetic_energy_percent": {"Al": 66, "S": 27}}, {"branches": 4, "range_cm-1": [453, 498], "kinetic_energy_percent": {"Al": 67, "S": 31}}], "zero_point_energy_meV_per_atom": 40.7, "vibrational_free_energy_meV_per_atom": {"50 K": 40, "100 K": 37, "200 K": 20, "298 K": -7, "600 K": -130, "1000 K": -352}, "vibrational_entropy_J_per_K_mol_atoms": {"50 K": 3.4, "100 K": 10.3, "200 K": 21.9, "298 K": 30.3, "600 K": 46.6, "1000 K": 59.1}, "isochoric_heat_capacity_J_per_K_mol_atoms": {"50 K": 6.6, "100 K": 13.3, "200 K": 19.8, "298 K": 22.2, "600 K": 24.2, "1000 K": 24.7}, "isochoric_specific_heat_at_298_K_J_per_g_K": 0.427, "mean_on_site_force_constant_N_per_m": {"Sr": 60, "Al": 196, "Se": 132, "S": 140}, "rms_displacement_along_one_axis_at_298_K_Å": {"Sr": 0.114, "Al": 0.099, "Se": 0.103, "S": 0.103}, "rms_displacement_along_one_axis_at_0_K_Å": {"Sr": 0.047, "Al": 0.052, "Se": 0.044, "S": 0.054}, "rms_displacement_by_axis_at_298_K_Å": {"Sr": {"a": 0.13, "b": 0.101, "c": 0.111}, "Al": {"a": 0.081, "b": 0.107, "c": 0.108}, "Se": {"a": 0.093, "b": 0.119, "c": 0.094}, "S": {"a": 0.095, "b": 0.096, "c": 0.117}}}, "structure": {"cell": {"a": 6.079, "b": 10.658, "c": 10.779}, "sites": [["Sr", "4a", 0, 0, 0.25], ["Al", "8l", 0.0076, 0.2616, 0], ["Se", "8k", 0.25, 0.25, 0.3322], ["S", "8l", 0.231, 0.0893, 0]], "relaxed_in": "r²SCAN+rVV10", "starting_structure": "a calculated one, made by putting other elements into a structure from the Materials Project or the Crystallography Open Database and relaxing it with the learned potential PET-OMat"}, "ground_state": {"method": "r²SCAN+rVV10", "program": "dft", "energy_above_hull_meV_per_atom": 11, "magnetic_order": "none"}, "notes_on_the_results": {"notes": ["The optical frequencies at Γ are without the shift of the longitudinal modes, which takes none above the highest.", "The zone's boundary is listed only where a wave doubles the cell. The softest mode there has 45% of its kinetic energy on Se, 27% on Sr, 15% on S and 12% on Al, and moves the atoms mostly along b."]}, "run_times": {"this_property": ["r²SCAN+rVV10 single point, 15 runs (14 atoms, 32 k-points): 16 to 28 s each on 4 vCPUs (AMD EPYC), summing to 6.6 min.", "r²SCAN+rVV10 single point, 43 runs (28 atoms, 16 k-points): 9 to 23 s each on 16 vCPUs (AMD EPYC), summing to 11 min.", "r²SCAN DFPT permittivity and Born charges with their ground state (14 atoms, 32 k-points, further k-points of its own for the field's response): 21 s on 16 vCPUs (AMD EPYC).", "phonopy, phonon spectrum and thermal properties from given force constants (14 atoms): 3 s on 4 vCPUs (AMD EPYC).", "phonopy, phonon density of states from given force constants (14 atoms): 2 s on 4 vCPUs (AMD EPYC).", "phonopy, phonon dispersion from given force constants (14 atoms): 1 s on 4 vCPUs (AMD EPYC).", "Together these used 3.5 vCPU-hours."]}}